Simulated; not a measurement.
{"formula": "Cs2PdCl2F4", "space_group": "I4/mmm", "property": "electric field gradients and quadrupole couplings", "method": {"name": "r²SCAN", "program": "dft", "known_error": "In our tests on 74 crystals, 83 quadrupole couplings of various elements lay typically 10% from the measured ones, and within 25% four times in five, though small ones can be far off."}, "notes": ["The gradients are for atoms at rest. Vzz is the tensor's principal value of largest size. A coupling is the size of eQVzz/h, for the isotope's tabulated quadrupole moment Q (Stone, IAEA, INDC(NDS)-0833, 2021).", "The remaining notes are on the crystal's structure and ground state.", "In our tests on compounds of Rh, Ir, Pd, Pt or Au with oxygen or a halogen, the gap in r²SCAN was typically 30 to 50% narrower than HSE06's, which may itself be too wide."], "structure": {"cell": {"a": 7.044, "c": 8.231}, "sites": [["Cs", "4d", 0, 0.5, 0.25], ["Pd", "2a", 0, 0, 0], ["Cl", "4e", 0, 0, 0.2812], ["F", "8h", 0.194, 0.194, 0]], "relaxed_in": "r²SCAN", "starting_structure": "a calculated one, made by putting other elements into a structure from the Materials Project or the Crystallography Open Database and relaxing it with the learned potential PET-OMat"}, "values": {"sites": {"Cs": {"Vzz_1e21_V_per_m2": 7.27, "asymmetry": 0.0, "isotope": "133Cs", "quadrupole_coupling_size_MHz": 0.603, "highest_NQR_line_MHz": 0.129}, "Pd": {"Vzz_1e21_V_per_m2": null}, "Cl": {"Vzz_1e21_V_per_m2": 26.8, "asymmetry": 0.0, "Vzz_axis": "along c (towards a neighbouring Pd)", "isotope": "35Cl", "quadrupole_coupling_size_MHz": 53.0, "highest_NQR_line_MHz": 26.5}, "F": {"Vzz_1e21_V_per_m2": 21.3, "asymmetry": 0.06}}}, "ground_state": {"method": "r²SCAN", "program": "dft", "energy_above_hull_meV_per_atom": 21, "magnetic_order": "none"}, "notes_on_the_results": {"notes": ["In 10²¹ V/m², Vzz comes out as −0.94 (asymmetry 0.00) at Pd. That isn't given as a value, since it's what is left of large parts that cancel, on which our codes have disagreed.", "By Löwdin's projections, Cl's p orbital along the axis of Vzz holds 1.50 electrons, and the two across it 1.90 each on average. These counts move charge from anions to cations, so they compare only between sites with like neighbours, and to about 0.03 electron. In our tests such counts followed large changes of a gradient, but not always those of about 10%."]}, "run_times": {"this_property": ["r²SCAN single point with electric field gradients (9 atoms, 192 k-points): 10 s on 4 vCPUs (Intel Xeon).", "r²SCAN single point (9 atoms, 192 k-points): 12 s on 4 vCPUs (Intel Xeon).", "Together these used 88 vCPU-seconds."]}}